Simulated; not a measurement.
{"formula": "Sc2AlB6", "space_group": "P6/mmm", "property": "optical response and colour of a metal", "method": {"name": "r²SCAN", "program": "dft", "known_error": "In our tests on 21 metals, its reflectance near 633 nm missed the measured one by 4 percentage points in the median, but by 19 to 28 in copper, TiN and AuAl₂, and in an earlier test by 38 in VN."}, "notes": ["The spectrum is that of independent particles, without local fields or spin–orbit coupling. The free electrons' damping isn't calculated, but taken as 0.1 eV. The transitions between bands are smeared by 0.1 eV, and their lifetimes, which would smooth peaks and dips, are left out.", "A reflectance is a flat surface's at normal incidence, and the colour is that of its mirror reflection in daylight. They and ε are means over polarisations. The film is free-standing and has that mean ε, and the sunlight is AM1.5G. The sphere is far smaller than the wavelength, and a value for a range is a mean over photon energy. The dip is the lowest clear local minimum from 390 to 750 nm, and its place is only rough.", "The lowest plasmon is taken as the first energy at which ε₁ rises through zero with an ε₂ under 2, or under 5 if that zero is sharp. The strongest peak of energy loss can lie far higher. Over 8 eV ε₁ often grazes zero, so the plasmon can be many eV wide, and another zero could have counted. Its energy hasn't been tested against measurement."], "caution": "The crystal's structure or ground state is in some doubt; see the notes after the results.", "structure": {"cell": {"a": 5.351, "c": 3.43}, "sites": [["Sc", "2c", "1/3", "2/3", 0], ["Al", "1a", 0, 0, 0], ["B", "6k", 0.3324, 0, 0.5]], "relaxed_in": "r²SCAN", "starting_structure": "a calculated one from the Alexandria database"}, "values": {"unscreened_plasma_energy_of_free_electrons_eV": 4.52, "least_unscreened_plasma_energy_over_polarisations_eV": 3.73, "polarisation_of_plasmon_and_onset": "along c", "lowest_plasmon_eV": 20.72, "interband_onset_eV": null, "reflectance_percent": {"450 nm": 37, "550 nm": 34, "633 nm": 29, "650 nm": 31}, "permittivity_at_633_nm": {"ε1": 2.7, "ε2": 6.5}, "dip_in_reflectance": {"wavelength_nm": 620, "reflectance_percent": 29}, "interband_ε2": {"0.5 eV": 53, "0.75 eV": 34, "1 eV": 19, "1.25 eV": 14, "1.5 eV": 10, "2 eV": 6.3, "3 eV": 11, "5 eV": 9.7}, "colour_CIELAB": {"L*": 64, "a*": -3, "b*": -5, "C*": 6}, "sunlight_absorbed_by_an_opaque_piece_percent": 50, "daylight_through_a_10_nm_film_percent": 47, "width_of_hyperbolic_range_eV": 0.0, "absorption_of_a_small_sphere_in_water_um2_per_um3": {"400 to 700 nm": 15, "700 to 1350 nm": 11}, "mean_interband_ε2_from_800_to_2500_nm": 24}, "ground_state": {"method": "r²SCAN", "program": "dft", "energy_above_hull_meV_per_atom": 62, "magnetic_order": "none"}, "notes_on_the_results": {"notes": ["The free electrons' plasma energy is 4.52 eV (3.7 across c and 5.8 along c). The plasmon is given for light polarised along c, where the crystal conducts best. That polarisation's ε₁ first rises through zero at 1.92 eV, but with an ε₂ of 7.9 that is too damped to count as a plasmon. The lowest zero that is sharp, or has little loss, is the plasmon at 20.72 eV.", "Up to 8 eV, the mean ε₂ of the transitions between bands has local peaks of 12 at 3.2 eV and 11 at 7.4 eV. For light polarised along c, the ε₂ of the transitions between bands is already over 1 at 0.3 eV, the lowest energy that is looked at, so no onset is given. A clear window, in which it stays under 1 just above the plasmon, is looked for only where the plasmon lies under 5 eV.", "At 633 nm, depending on the polarisation, it reflects 26% across c and 36% along c, a contrast of 10 points.", "Between 0.5 and 5 eV, a small sphere of it in water absorbs with its most prominent peak at 1.72 eV, where its cross-section for each volume is 22 μm² per μm³ and ε is −0.70 + 7.1i for the polarisation that absorbs most. By 5 eV that cross-section has risen further, to 41. The sphere's plasmon needs ε₁ near −3.5 and a small ε₂.", "From 5.74 eV to 6.25 eV, ε₁ is negative for one polarisation and positive for another, and that is the widest of several such stretches. But to count as hyperbolic it has to be larger in size than ε₂ in both, and no such range is 0.05 eV wide. Within that stretch it comes nearest at 6.00 eV, where ε is 4.1 + 9.2i across c and −0.43 + 9.2i along c.", "The remaining notes are on the crystal's structure and ground state.", "The crystal lies 62 meV per atom above another structure of this formula, one from OQMD in space group Pbam."]}, "run_times": {"this_property": ["r²SCAN single point with independent-particle optics (9 atoms, 832 k-points, 63 bands, k·p interpolation between the k-points): 35 s on 4 vCPUs (Intel Xeon)."]}}